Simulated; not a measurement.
{"formula": "Mn5PdPt6", "space_group": "Immm", "property": "electric field gradients and quadrupole couplings", "method": {"name": "r²SCAN", "program": "our DFT code", "known_error": "These runs use our DFT code's usual PAW data, as the ground state did."}, "notes": ["The gradients are for atoms at rest. Vzz is the tensor's principal value of largest size. A coupling is the size of eQVzz/h, for the isotope's tabulated quadrupole moment Q (Stone, IAEA, INDC(NDS)-0833, 2021). A site's number counts its element's sites in the structure's order.", "Spin–orbit coupling is left out, which can move the gradients at and beside Pt. In our tests it moved some heavy elements' by next to nothing, and Bi's in Bi₂Se₃ by over half.", "The gradients are those of the magnetic state, whose order, uneven filling of the orbitals or slight distortion can give a site a gradient or an asymmetry that the structure's symmetry forbids. Where it makes a site's atoms differ, the largest is given. An NQR line leaves out the hyperfine field of that order, which would split it.", "The remaining notes are on the crystal's structure and ground state.", "r²SCAN can give a metal moments that are too large, or that the real one lacks, and can choose the wrong order.", "r²SCAN's large moments on Mn made several metals' volumes over 5% too large in our tests."], "caution": "Some of these results are doubtful; see the notes after them.", "structure": {"cell": {"a": 3.954, "b": 7.563, "c": 11.869}, "sites": [["Mn", "2a", 0, 0, 0], ["Mn", "4i", 0, 0, 0.3395], ["Mn", "4j", 0.5, 0, 0.1695], ["Pd", "2d", 0.5, 0, 0.5], ["Pt", "4h", 0, 0.261, 0.5], ["Pt", "8l", 0, 0.2436, 0.1682]], "relaxed_in": "r²SCAN", "starting_structure": "a calculated one from the Alexandria database"}, "values": {"sites": {"Mn1": {"Vzz_1e21_V_per_m2": 2.55, "asymmetry": 0.64, "isotope": "55Mn", "quadrupole_coupling_size_MHz": 20.4, "highest_NQR_line_MHz": 5.71}, "Mn2": {"Vzz_1e21_V_per_m2": 1.34, "asymmetry": 0.61, "isotope": "55Mn", "quadrupole_coupling_size_MHz": 10.7, "highest_NQR_line_MHz": 3.02}, "Mn3": {"Vzz_1e21_V_per_m2": -2.25, "asymmetry": 0.2, "isotope": "55Mn", "quadrupole_coupling_size_MHz": 17.9, "highest_NQR_line_MHz": 5.34}, "Pd": {"Vzz_1e21_V_per_m2": -2.35, "asymmetry": 0.12, "isotope": "105Pd", "quadrupole_coupling_size_MHz": 37.5, "highest_NQR_line_MHz": 11.2}, "Pt1": {"Vzz_1e21_V_per_m2": -5.86, "asymmetry": 0.7, "Vzz_axis": "along a"}, "Pt2": {"Vzz_1e21_V_per_m2": 10.4, "asymmetry": 0.46, "Vzz_axis": "at 48° to its shortest bond (to Mn)"}}}, "ground_state": {"method": "r²SCAN", "program": "our DFT code", "energy_above_hull_meV_per_atom": 0, "magnetic_order": "antiferromagnetic"}, "notes_on_the_results": {"notes": ["By Löwdin's projections in our DFT code, Pt1's d orbitals hold 9.11 electrons, and dxy + dx²−y² − (dxz + dyz)/2 − dz² is +0.05, with z along the axis of Vzz; Pt2's d orbitals hold 9.13 electrons, and dxy + dx²−y² − (dxz + dyz)/2 − dz² is −0.08, with z along the axis of Vzz. These counts move charge from anions to cations, so they compare only between sites with like neighbours, and to about 0.03 electron. A positive imbalance makes Vzz more positive, but uneven p orbitals, which aren't counted, often outweigh it.", "The gradient at Pd, Pt1 and Pt2 is what is left of large parts that cancel. In our repeats of gradients over 0.3 × 10²¹ V/m² that passed our other checks, our DFT code's and VASP's sizes differed by over a quarter at 3 of 36 sites of Pd.", "At Mn1, Mn2, Mn3 and Pd, a coarser mesh of k-points may change the gradient by up to a quarter, or by 0.04 × 10²¹ V/m² where it is small.", "We haven't compared a gradient at Pt1 and Pt2 with measurement, so the known error doesn't cover it."]}, "run_times": {"this_property": ["Our DFT code, r²SCAN single point with electric field gradients (24 atoms, 528 k-points, spin-polarised): 5.5 min on 16 vCPUs (Intel Xeon).", "Our DFT code, r²SCAN single point with electric field gradients on a coarser k-mesh as a check (24 atoms, 270 k-points, spin-polarised): 98 s on 16 vCPUs (Intel Xeon).", "Our DFT code, r²SCAN single point (24 atoms, 270 k-points, spin-polarised): 2.1 min on 16 vCPUs (Intel Xeon).", "Together these used 2.5 vCPU-hours."]}}